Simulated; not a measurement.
{"conductor": "Ru (hcp)", "grain_boundary": "asymmetric 70° boundary (10 -6 -4 1)/(8 -6 -2 -9)", "guest": "F", "series": ["One F atom in each repeat of the asymmetric 70° boundary (10 -6 -4 1)/(8 -6 -2 -9) of Ru (hcp)"], "method_of_the_energies": "Plane-wave PAW DFT in our DFT code, at 0 K, without vibrations or spin–orbit coupling. The periodic cell has 238 atoms, and two boundaries about 16 Å apart, which an inversion makes alike. r²SCAN relaxed its atoms (to 0.015 eV/Å, on a coarser mesh, and without the program's test for saddles) and its third vector. The energies are single points on a mesh of 20 k-points in the whole zone, in a single layer along the normal, with a Gaussian smearing of 0.15 eV extrapolated to none, and with the search for lower electronic states on. Those in PBEsol and RPBE are on r²SCAN's structures, scaled evenly to each method's own bulk volume. The plane waves fade out smoothly around 570 eV in r²SCAN, 510 eV in PBEsol and 510 eV in RPBE. The segregation energy is the cost of moving the guest to the boundary from the perfect crystal, so a negative one favours the boundary. In the perfect crystal the guest has the lowest of 5 forms that r²SCAN relaxed, in holes that a learned potential proposed or in an atom's place, or from starts based on forms that our separate searches had found in other cells. That cell is fixed, and has 144 sites and 66 k-points. Any of the host's atoms that are gained or lost count at the bulk's energy. The clean boundary has the same cutoffs and k-points.", "method_of_the_resistance": "Landauer transmission at zero bias between two semi-infinite perfect crystals, from plane-wave PAW DFT in our DFT code, in r²SCAN, PBEsol and LAK (the meta-GGA of Lebeda, Aschebrock and Kümmel), all on one structure. The junction's potential comes from a slab of 344 atoms, with about 15 Å or more of each crystal, k-points that span 38 Å or more, a Gaussian smearing of 0.1 eV and no search for lower electronic states. Each crystal's potential comes from a bulk run of its own. The plane waves fade out smoothly around 570 eV in r²SCAN, 510 eV in PBEsol and 570 eV in LAK. The conductance per area, G, is averaged over the electrons' energies at 300 K, with the atoms at rest, and is summed over 52 inequivalent k-points in r²SCAN, on a fixed mesh of 10×10. With G₁ and G₂ the perfect crystals' ballistic conductances, the specific resistance is 1/G − (1/G₁ + 1/G₂)/2, a formula that takes the arriving electrons' directions to be randomised. 1 fΩ m² is 10⁻¹⁵ Ω m². The junction is one boundary of the periodic cell, cut midway to the next on each side, and not relaxed again. The program's second, refined self-consistent run was left out.", "structure_found_by": "The clean boundary is the lowest that r²SCAN relaxed after a search on learned potentials. The learned potential PET-MAD relaxed one F atom in each of 152 of the boundary's holes, which gave 79 unlike sites that lie within 4 Å of its plane and beside a disturbed atom. This series takes that potential's three lowest, and others spread evenly over its ranks. This one was number 11 from the lowest, and r²SCAN relaxed it, with no annealing. The guests repeat with the cell.", "tests": "For three lone O and C atoms at such boundaries in Ru and Cu, finer meshes at the boundary changed the segregation energy by at most 0.025 eV (2.5%). A finer sum over k-points, with 15 Å of each crystal in place of 11, changed the added resistance by at most 3% of itself. Thicker grains weren't tested with a guest. Without one, grains about 1.7 times as thick changed the resistance by 7% in MoSi2, by 4% in Cu and by under 2% in seven other conductors. On 15 ordered grain boundaries in 11 conductors, 25 Å of each crystal in the slab changed the resistance by at most 0.5%. As a second code, SIESTA with TBtrans repeated 21 of our smaller general boundaries and faults in PBEsol, on the same structures and by the same formula. Of those, 9 had guests, and all were drawn at random. Our DFT code's whole resistance differed from SIESTA's by a median 0.9%, and by at most 19%.", "lab_check": "We found no usable measurement of what a known amount of an impurity adds to a boundary's resistance. On elemental metals' clean boundaries this method missed its lab check, as in earlier studies, since real polycrystals resisted up to several times as much. These energies haven't been compared with measurements.", "geometry": {"chosen": "At random, from the boundaries with unlike planes on the two sides that fit a small periodic cell, are turned by over 15° and lie over 10° from a symmetric one. It stands for a general boundary, but isn't a draw from a real film's.", "lower grain": {"plane": "(10 -6 -4 1)", "along_x": "[0 -1 1 -2]"}, "upper grain": {"plane": "(8 -6 -2 -9)", "along_x": "[-2 -5 7 0]"}, "disorientation_deg": 70, "that_smallest_equivalent_rotation's_axis_from_the_boundary's_normal_deg": 36, "largest_strain_of_either_grain_in_the_plane_percent": 0.14, "r²SCAN_lattice_constants_A": [2.704, 2.704, 4.262]}, "guests_per_nm2": 0.99, "segregation_energy_eV": {"r²SCAN": -2.08, "PBEsol": -2.1, "RPBE": -1.89}, "resistance": {"r²SCAN": {"specific_resistance_fOhm_m2": 0.855, "conductance_per_fOhm_m2": 0.6716, "perfect_crystal's_ballistic_conductance_per_fOhm_m2": {"lower grain": 1.48, "upper grain": 1.69}, "percent_of_channels_reflected": {"lower grain": 54.7, "upper grain": 60.2}, "percent_that_must_reflect_for_want_of_a_channel_at_the_same_wavevector_of_this_cell": {"lower grain": 0.0, "upper grain": 12.0}, "change_in_the_resistance_on_every_other_k_point_percent": 0.6}, "PBEsol": {"specific_resistance_fOhm_m2": 0.857, "conductance_per_fOhm_m2": 0.6696, "perfect_crystal's_ballistic_conductance_per_fOhm_m2": {"lower grain": 1.48, "upper grain": 1.68}, "percent_of_channels_reflected": {"lower grain": 54.6, "upper grain": 60.1}, "percent_that_must_reflect_for_want_of_a_channel_at_the_same_wavevector_of_this_cell": {"lower grain": 0.0, "upper grain": 13.0}, "change_in_the_resistance_on_every_other_k_point_percent": 0.4}, "LAK": {"specific_resistance_fOhm_m2": 0.864, "conductance_per_fOhm_m2": 0.6681, "perfect_crystal's_ballistic_conductance_per_fOhm_m2": {"lower grain": 1.48, "upper grain": 1.69}, "percent_of_channels_reflected": {"lower grain": 55.0, "upper grain": 60.4}, "percent_that_must_reflect_for_want_of_a_channel_at_the_same_wavevector_of_this_cell": {"lower grain": 0.0, "upper grain": 12.0}, "change_in_the_resistance_on_every_other_k_point_percent": 0.5}}, "its_range_across_methods_as_percent_of_their_mean": 1.0, "resistivity_that_one_such_boundary_across_a_line_every_10_nm_would_add_uOhm_cm": {"r²SCAN": 8.55, "PBEsol": 8.57, "LAK": 8.64}, "the_clean_boundary": {"r²SCAN_energy_J_m2": 2.21, "specific_resistance_fOhm_m2": {"r²SCAN": 0.759, "PBEsol": 0.763, "LAK": 0.765}}, "added_resistance": {"fOhm_m2": {"r²SCAN": 0.096, "PBEsol": 0.094, "LAK": 0.099}, "as_percent_of_the_clean": {"r²SCAN": 12.6, "PBEsol": 12.3, "LAK": 12.9}, "agreement": "Every method has the resistance rise.", "fOhm_m2_on_every_other_k_point": {"r²SCAN": 0.099, "PBEsol": 0.097, "LAK": 0.1}}, "the_boundary": {"about": "In r²SCAN, against the perfect crystal with as many atoms. An atom is disturbed if its dozen or so nearest neighbours lie, as a root mean square, over 0.26 Å from their places on either side. Those counts, the distances and the holes are of the host's atoms alone. A guest's neighbours reach to 1.25 times its shortest bond to another element, allowing for the atoms' sizes.", "guests": [{"height_over_the_boundary's_plane_A": -1.3, "neighbours_A": [["Ru", 2.11], ["Ru", 2.12], ["Ru", 2.2], ["Ru", 2.38], ["Ru", 2.47]], "Voronoi_volume_A3": 12.9, "Bader_charge_e": -0.73}], "the_guest_in_the_bulk": {"sort": "in an atom's place", "neighbours_A": [["Ru", 2.14], ["Ru", 2.15], ["Ru", 2.15]], "Voronoi_volume_A3": 13.6, "Bader_charge_e": -0.68}, "farthest_that_a_host_atom_moved_A": 1.43, "with_the_guests": {"repeat's_area_A2": 100.7, "excess_volume_A3_per_A2": 0.38, "disturbed_atoms_per_nm2": 40.7, "thickness_of_their_layer_A": 6.9, "change_in_pairs_within_3.24_A_per_nm2": {"Ru–Ru": -19.9}, "shortest_distances_A": {"Ru–Ru": {"here": 2.39, "in_the_bulk": 2.64}}, "roomiest_hole's_distance_to_its_atoms_A": {"here": 2.26, "in_the_bulk": 1.89}}, "clean": {"repeat's_area_A2": 100.7, "excess_volume_A3_per_A2": 0.29, "disturbed_atoms_per_nm2": 38.7, "thickness_of_their_layer_A": 6.9, "change_in_pairs_within_3.24_A_per_nm2": {"Ru–Ru": -16.9}, "shortest_distances_A": {"Ru–Ru": {"here": 2.39, "in_the_bulk": 2.64}}, "roomiest_hole's_distance_to_its_atoms_A": {"here": 2.11, "in_the_bulk": 1.89}}}, "structure": {"repeat_in_the_plane_A": [[9.7382, 0.0, 0.0], [4.1066, 10.3436, 0.0]], "lower_crystal": {"fills_the_heights_below_A": -0.134, "vectors_A": [[-9.7382, 0.0, 0.0], [-4.1066, -10.3436, 0.0], [-3.7427, -2.0334, 0.2681]], "atoms_A": [["Ru", 5.054, 1.687, -1.586], ["Ru", 3.558, 0.169, -0.022]]}, "atoms_between_A": [["Ru", 3.564, 0.168, -0.019], ["Ru", 10.281, 10.175, 0.02], ["Ru", 3.913, 8.489, 0.281], ["Ru", 6.545, 8.137, 0.308], ["Ru", 9.911, 6.448, 0.545], ["Ru", 2.797, 6.108, 0.579], ["Ru", 6.181, 4.418, 0.778], ["Ru", 8.802, 4.077, 0.817], ["Ru", 2.44, 2.382, 1.041], ["Ru", 5.054, 2.05, 1.071], ["Ru", 8.417, 0.342, 1.304], ["Ru", 1.316, 0.016, 1.367], ["Ru", 8.78, 8.654, 1.604], ["Ru", 11.396, 8.325, 1.662], ["Ru", 5.05, 6.621, 1.849], ["Ru", 7.674, 6.283, 1.92], ["Ru", 11.053, 4.57, 2.119], ["Ru", 3.939, 4.251, 2.143], ["Ru", 7.307, 2.564, 2.405], ["Ru", 9.94, 2.197, 2.409], ["Ru", 3.535, 0.518, 2.673], ["Ru", 6.165, 0.19, 2.69], ["Ru", 3.912, 8.836, 2.895], ["Ru", 6.506, 8.503, 2.956], ["Ru", 2.811, 6.431, 3.197], ["Ru", 9.955, 6.771, 3.242], ["Ru", 6.204, 4.748, 3.478], ["Ru", 8.849, 4.413, 3.507], ["Ru", 5.06, 2.402, 3.733], ["Ru", 2.436, 2.709, 3.745], ["Ru", 8.373, 0.718, 3.902], ["Ru", 1.265, 0.334, 4.052], ["Ru", 8.818, 9.012, 4.196], ["Ru", 11.344, 8.751, 4.317], ["Ru", 7.622, 6.636, 4.515], ["Ru", 5.121, 7.025, 4.594], ["Ru", 3.992, 4.588, 4.727], ["Ru", 11.102, 4.919, 4.924], ["Ru", 9.941, 2.544, 5.003], ["Ru", 7.281, 2.946, 5.126], ["Ru", 3.579, 0.782, 5.362], ["F", 12.679, 7.516, 5.413], ["Ru", 6.195, 0.528, 5.466], ["Ru", 8.77, 4.979, 6.034], ["Ru", 7.061, 8.61, 6.059], ["Ru", 9.51, 7.515, 6.107], ["Ru", 6.113, 5.209, 6.25], ["Ru", 8.861, 0.187, 6.252], ["Ru", 4.939, 2.785, 6.267], ["Ru", 2.289, 2.836, 6.542], ["Ru", 4.515, 8.325, 6.719], ["Ru", 1.566, 0.234, 6.728], ["Ru", 3.455, 5.052, 7.125], ["Ru", 11.648, 7.253, 7.239], ["Ru", 9.414, 2.39, 7.391], ["Ru", 10.676, 4.774, 7.598], ["Ru", 6.851, 1.875, 7.656], ["Ru", 11.229, 9.63, 7.779], ["Ru", 7.622, 6.773, 7.909], ["Ru", 7.859, 4.226, 8.161], ["Ru", 8.725, 9.161, 8.176], ["Ru", 4.105, 1.449, 8.18], ["Ru", 5.035, 6.452, 8.546], ["Ru", 5.341, 3.812, 8.59], ["Ru", 6.08, 8.836, 8.681], ["Ru", 1.513, 1.217, 8.9], ["Ru", 2.702, 3.49, 9.13], ["Ru", 12.102, 6.045, 9.263], ["Ru", 3.442, 8.456, 9.283], ["Ru", 8.713, 0.762, 9.304], ["Ru", 9.411, 5.765, 9.645], ["Ru", 9.829, 3.164, 9.751], ["Ru", 10.575, 8.12, 9.805], ["Ru", 6.034, 0.372, 9.811], ["Ru", 6.802, 5.389, 10.166], ["Ru", 7.192, 2.739, 10.222], ["Ru", 7.929, 7.779, 10.361], ["Ru", 3.446, 0.021, 10.392], ["Ru", 4.225, 5.022, 10.691], ["Ru", 4.574, 2.372, 10.711], ["Ru", 4.936, 10.002, 10.888], ["Ru", 5.33, 7.414, 10.963], ["Ru", 11.33, 4.638, 11.28], ["Ru", 1.975, 2.029, 11.321], ["Ru", 12.05, 9.615, 11.447], ["Ru", 12.453, 7.034, 11.557], ["Ru", 8.696, 4.286, 11.765], ["Ru", 9.066, 1.634, 11.793], ["Ru", 9.427, 9.264, 11.98], ["Ru", 9.821, 6.659, 12.063], ["Ru", 6.084, 3.894, 12.301], ["Ru", 6.45, 1.267, 12.314], ["Ru", 6.82, 8.897, 12.521], ["Ru", 7.2, 6.302, 12.6], ["Ru", 3.47, 3.536, 12.832], ["Ru", 3.839, 0.915, 12.864], ["Ru", 4.203, 8.538, 13.091], ["Ru", 4.583, 5.923, 13.132], ["Ru", 10.559, 3.161, 13.374], ["Ru", 1.207, 0.549, 13.4], ["Ru", 11.312, 8.167, 13.622], ["Ru", 11.694, 5.547, 13.685], ["Ru", 7.945, 2.801, 13.895], ["Ru", 8.328, 0.179, 13.931], ["Ru", 8.694, 7.793, 14.153], ["Ru", 9.071, 5.185, 14.206], ["Ru", 5.334, 2.432, 14.429], ["Ru", 9.812, 10.158, 14.463], ["Ru", 6.073, 7.426, 14.691], ["Ru", 6.451, 4.814, 14.739], ["Ru", 2.709, 2.064, 14.964], ["Ru", 7.19, 9.794, 15.002], ["Ru", 3.453, 7.059, 15.235], ["Ru", 3.831, 4.441, 15.28], ["Ru", 9.823, 1.696, 15.505], ["Ru", 4.57, 9.426, 15.546], ["Ru", 10.567, 6.692, 15.772], ["Ru", 10.945, 4.073, 15.818], ["Ru", 7.203, 1.328, 16.037], ["Ru", 11.686, 9.055, 16.08]], "upper_crystal": {"fills_the_heights_above_A": 16.192, "vectors_A": [[-9.7382, 0.0, 0.0], [-4.1066, -10.3436, 0.0], [0.7426, 4.988, 0.2679]], "atoms_A": [["Ru", 7.946, 6.319, 16.304], ["Ru", 8.324, 3.702, 16.348]]}}, "run_times": ["relaxations of the guest in the boundary's holes, on the learned potential PET-MAD (238 atoms): 873 s on 32 vCPUs (Intel Xeon).", "r²SCAN relaxation of the boundary with its guest, in our DFT code (238 atoms): 436 s on 32 vCPUs (AMD EPYC).", "r²SCAN single points of the grains' perfect crystals, in our DFT code, 2 runs (2 atoms): 12 to 17 s each on one H200.", "r²SCAN relaxation of the clean boundary, in our DFT code (236 atoms): 12 s on one H200.", "relaxations of the guest in the perfect crystal's holes, on the learned potential PET-MAD (145 atoms): 98 s on 32 vCPUs (AMD EPYC).", "r²SCAN relaxation of the guest in the perfect crystal, in our DFT code, 3 runs (144 to 145 atoms): 16 to 20 s each on one H200.", "r²SCAN relaxation of the guest in the perfect crystal, in our DFT code, 2 runs (144 atoms): 14 to 16 s each on one H100.", "r²SCAN single point of the perfect supercell, in our DFT code, 2 runs (144 atoms): 11 to 66 s each on one H200.", "r²SCAN single point of the guest in the perfect crystal, in our DFT code, 2 runs (144 atoms): 105 to 114 s each on one H100.", "r²SCAN single point of the guest in the perfect crystal, in our DFT code (144 atoms): 110 s on one H200.", "PBEsol relaxation of the bulk, in our DFT code (2 atoms): 8 s on 16 vCPUs (AMD EPYC).", "PBEsol single point of the guest in the perfect crystal, in our DFT code (144 atoms): 55 s on one H100.", "PBEsol single point of the perfect supercell, in our DFT code (144 atoms): 40 s on one H200.", "RPBE relaxation of the bulk, in our DFT code (2 atoms): 9 s on 16 vCPUs (AMD EPYC).", "RPBE single point of the guest in the perfect crystal, in our DFT code (144 atoms): 65 s on one H100.", "RPBE single point of the perfect supercell, in our DFT code (144 atoms): 44 s on one H200.", "r²SCAN single point of the bicrystal with its guests, in our DFT code (238 atoms): 101 s on one H100.", "PBEsol single point of the bicrystal with its guests, in our DFT code (238 atoms): 53 s on one H100.", "PBEsol single points of the grains' perfect crystals, in our DFT code (2 atoms): 13 s on one H200.", "RPBE single point of the bicrystal with its guests, in our DFT code (238 atoms): 55 s on one H100.", "RPBE single points of the grains' perfect crystals, in our DFT code (2 atoms): 9 s on one H200.", "r²SCAN single point of the bicrystal, in our DFT code (236 atoms): 94 s on one H200.", "PBEsol single point of the bicrystal, in our DFT code (236 atoms): 50 s on one H200.", "RPBE single point of the bicrystal, in our DFT code (236 atoms): 46 s on one H200.", "r²SCAN transmission in our DFT code (344 atoms): 361 s on one H100.", "PBEsol transmission in our DFT code (344 atoms): 322 s on one H100.", "LAK transmission in our DFT code (344 atoms): 369 s on one H100.", "r²SCAN transmission in our DFT code (343 atoms): 329 s on one H200.", "PBEsol transmission in our DFT code (343 atoms): 279 s on one H200.", "LAK transmission in our DFT code (343 atoms): 324 s on one H200.", "r²SCAN relaxation of the boundary with its guests taken out again, in our DFT code (236 atoms): 532 s on 32 vCPUs (AMD EPYC)."]}